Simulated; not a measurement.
{"formula": "Ti4NiRh3", "space_group": "P4/mmm", "property": "Bader charges", "method": {"name": "r²SCAN, with Bader's analysis of the density", "program": "our DFT code", "known_error": "In our tests on over 100 crystals, our DFT code's and VASP's mean charges of an element differed by 0.01 e in the median, and by about 0.3 e at most, in perchlorates, where our DFT code's match a calculation with all the electrons."}, "notes": ["A Bader charge is not an oxidation state: in a salt it's usually smaller, and in an alloy it also counts how the atoms share the space.", "Our own script averages the atoms' charges, and gives any maximum of the density on a bond between two like atoms of a non-metal or metalloid to those atoms.", "Electrons between the atoms, as in an electride, count as an atom's unless the density has a maximum there."], "structure": {"cell": {"a": 2.965, "c": 13.084}, "sites": [["Ti", "2g", 0, 0, 0.1162], ["Ti", "2g", 0, 0, 0.3716], ["Ni", "1c", 0.5, 0.5, 0], ["Rh", "1d", 0.5, 0.5, 0.5], ["Rh", "2h", 0.5, 0.5, 0.2419]], "relaxed_in": "r²SCAN", "starting_structure": "a calculated one from the Alexandria database"}, "values": {"mean_charges_e": {"Ti": 1.41, "Ni": -1.3, "Rh": -1.45}, "mean_basin_volumes_Å3": {"Ti": 9.7, "Ni": 16.4, "Rh": 19.9}}, "ground_state": {"method": "r²SCAN", "program": "our DFT code", "energy_above_hull_meV_per_atom": 43, "magnetic_order": "none"}, "run_times": {"this_property": ["Our DFT code, r²SCAN single point with Bader charges (8 atoms, 864 k-points): 25 s on 4 vCPUs (AMD EPYC)."]}}